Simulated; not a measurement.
{"formula": "Sc4SiSeS2", "space_group": "P2/m", "property": "Bader charges", "method": {"name": "r²SCAN, with Bader's analysis of the density", "program": "our DFT code", "known_error": "In our tests on over 100 crystals, our DFT code's and VASP's mean charges of an element differed by 0.01 e in the median, and by about 0.3 e at most, in perchlorates, where our DFT code's match a calculation with all the electrons."}, "notes": ["Sites are numbered by element in the order of the structure's list, and are given only where an element's atoms differ by 0.05 e or more.", "A Bader charge is not an oxidation state: in a salt it's usually smaller, and in an alloy it also counts how the atoms share the space.", "Our own script averages the atoms' charges, and gives any maximum of the density on a bond between two like atoms of a non-metal or metalloid to those atoms.", "Electrons between the atoms, as in an electride, count as an atom's unless the density has a maximum there."], "values": {"mean_charges_e": {"Sc": 1.62, "Si": -1.93, "Se": -1.44, "S": -1.56}, "charges_of_unlike_sites_e": {"S1": -1.61, "S2": -1.52}, "mean_basin_volumes_Å3": {"Sc": 11.1, "Si": 28.8, "Se": 28.2, "S": 25.8}}, "structure": {"cell": {"a": 6.535, "b": 3.761, "c": 6.593, "beta": 109.24}, "sites": [["Sc", "2m", 0.2584, 0, 0.7672], ["Sc", "2n", 0.2501, 0.5, 0.2414], ["Si", "1a", 0, 0, 0], ["Se", "1f", 0, 0.5, 0.5], ["S", "1e", 0.5, 0.5, 0], ["S", "1g", 0.5, 0, 0.5]], "relaxed_in": "r²SCAN", "starting_structure": "a calculated one from the Alexandria database"}, "ground_state": {"method": "r²SCAN", "program": "our DFT code", "energy_above_hull_meV_per_atom": 24, "magnetic_order": "none"}, "run_times": {"this_property": ["Our DFT code, r²SCAN single point with Bader charges (8 atoms, 616 k-points): 13 s on 16 vCPUs (AMD EPYC)."]}}